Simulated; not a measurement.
{"formula": "SrCaSn", "space_group": "P2_1/m", "property": "orbital make-up of the electronic states", "method": {"name": "r²SCAN, with Löwdin's projections of the states", "program": "our DFT code", "known_error": "In our tests on 61 crystals, our DFT code and VASP agreed within 0.05 eV on a centre and 1 point on a share nine times in ten, but another choice of orbitals often changes a share by 10 to 60% of itself, and typically moves a centre by 0.1 eV, or by 0.3 for an early metal's d and 0.7 for a metal's p."}, "notes": ["Our DFT code projects the states on free atoms' orbitals, made orthogonal by Löwdin's method, and our own script averages over energy, so counts and shares are approximate.", "A shell's centre is the mean energy of the middle 80% of its filled states, over all its element's atoms, and its marks are the means around their 10% and 90% points. Its count includes its share of the bonds, so a formally empty shell has one too.", "Energies are from the valence-band top, and states are counted down to −17 eV. A shell may have gaps between its marks, so its centre is a mean and needn't be a level. Weight in a distant band can pull a mark far out, and the centre too.", "The shares of the highest filled and the lowest empty state are means over any states that are degenerate with them. Those within 0.3 eV can differ, since a flatter band nearby can outweigh that state.", "The rest of the states lies in shells that aren't named, such as most elements' outer s, or in no orbital, as between the atoms. Most metals' empty p shells aren't projected on, so their neighbours' counts and shares take in part of that weight.", "The empty d shells of Sr and Ca are projected on for the shares, and not for the counts.", "The d shells of Sr and Ca are wide enough to take in part of the neighbours' states, so their weight in the filled states can be too high.", "These states are calculated without spin–orbit coupling, which would split Sn 5p."], "structure": {"cell": {"a": 8.469, "b": 5.111, "c": 14.645, "beta": 89.95}, "sites": [["Sr", "2e", 0.0098, 0.25, 0.2042], ["Sr", "2e", 0.524, 0.25, 0.1215], ["Sr", "2e", 0.6435, 0.25, 0.4134], ["Ca", "2e", 0.0161, 0.25, 0.5912], ["Ca", "2e", 0.1521, 0.25, 0.9567], ["Ca", "2e", 0.6451, 0.25, 0.7125], ["Sn", "2e", 0.2288, 0.25, 0.4079], ["Sn", "2e", 0.2747, 0.25, 0.7476], ["Sn", "2e", 0.7668, 0.25, 0.9236]], "relaxed_in": "r²SCAN", "starting_structure": "a calculated one from the Alexandria database"}, "values": {"filled_shells": {"Sn 5s": {"electrons_per_atom": 1.7, "centre_eV": -6.53, "lower_mark_eV": -6.9, "upper_mark_eV": -5.3}, "Sn 5p": {"electrons_per_atom": 4.5, "centre_eV": -1.05, "lower_mark_eV": -2.2, "upper_mark_eV": -0.4}}, "shares_within_0.3_eV_of_the_valence_band_top_percent": {"Sn 5p": 65, "Sr 4d": 17, "Ca 3d": 14, "the rest": 4}, "shares_within_0.3_eV_of_the_conduction_band_bottom_percent": {"Ca 3d": 35, "Sr 4d": 35, "Sn 5p": 6, "Sn 5s": 1, "the rest": 24}, "shares_of_the_highest_filled_state_percent": {"Sn 5p": 85, "Sr 4d": 8, "Ca 3d": 2, "the rest": 5}, "shares_of_the_lowest_empty_state_percent": {"Sr 4d": 42, "Ca 3d": 33, "Sn 5p": 2, "the rest": 23}}, "ground_state": {"method": "r²SCAN", "program": "our DFT code", "energy_above_hull_meV_per_atom": 19, "magnetic_order": "none"}, "notes_on_the_results": {"notes": ["The remaining notes are on the crystal's structure and ground state.", "The crystal lies 19 meV per atom above another structure of this formula, a measured one (COD 1528699) in space group Pnma.", "At its size, the gap in r²SCAN is typically 20 to 40% too narrow, by our tests, and can be under half the real one."]}, "run_times": {"this_property": ["Our DFT code, r²SCAN single point with density of states, 2 runs (18 atoms, 72 k-points, 308-point k-mesh for the density of states): 62 to 71 s each on 16 vCPUs (AMD EPYC).", "Of these, the runs added for the analysis of the shells (methods run: r²SCAN) used 17 vCPU-minutes.", "Of these, the runs added for the analysis of the band edges (methods run: r²SCAN) used 19 vCPU-minutes.", "A calculation may also rest on runs that weren't added for it."]}}